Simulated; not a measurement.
{"material": "amorphous Zr₇₆Ta₂₄ oxide", "nominal_atomic_percent": {"O": 67.95, "Ta": 7.69, "Zr": 24.36}, "how_its_cells_were_made": "The learned potential PET-MAD-S 1.6 cooled 6 melts of about 102 atoms (starting temperature 3500 to 4300 K) at 78 to 95 K/ps, with its pressure corrected to DFT's, to 45% of their starting temperature, and then to 300 K in a few ps. VASP, in r²SCAN+rVV10 without spin, then relaxed each glass's atoms and volume at 0 K. Springs kept the hot anions from pairing. So fast a quench leaves more disorder than a real glass has, and the composition may really crystallise or unmix.", "cell": "Number 6 of 6. One cell's values scatter about the glass's.", "atoms_in_the_cell": {"O": 70, "Ta": 8, "Zr": 25}, "structure": {"method": "A learned potential's quench, last relaxed in r²SCAN+rVV10 by our DFT code.", "cubic_cell_side_angstrom": 10.903, "positions_angstrom": {"O": [[6.03, 0.52, 8.66], [9.21, 5.53, 10.81], [9.41, 8.31, 0.87], [3.98, 4.7, 2.27], [4.27, 4.8, 10.75], [6.65, 8.91, 0.66], [1.38, 5.55, 4.54], [2.89, 10.77, 3.6], [8.42, 8.25, 4.1], [8.1, 4.32, 7.1], [9.15, 3.69, 9.18], [5.89, 0.92, 0.81], [5.02, 0.07, 5.94], [3.98, 5.44, 4.84], [10.11, 1.2, 5.18], [7.17, 5.84, 5.1], [6.54, 6.51, 10.5], [0.5, 2.46, 2.97], [1.22, 7.68, 6.41], [5.02, 7.04, 2.28], [5.42, 3.2, 5.75], [3.33, 10.3, 0.44], [9.0, 9.59, 6.27], [7.04, 6.6, 7.72], [3.89, 8.57, 6.57], [7.46, 0.14, 4.71], [10.76, 0.04, 2.75], [10.14, 10.16, 8.38], [7.99, 9.97, 9.84], [9.78, 4.54, 4.9], [4.95, 8.71, 9.46], [7.85, 1.7, 10.1], [10.7, 3.07, 0.25], [8.85, 1.75, 1.57], [3.01, 7.83, 4.32], [9.1, 4.42, 2.31], [8.79, 7.77, 9.28], [2.53, 2.44, 4.96], [3.06, 6.74, 9.38], [5.17, 9.86, 2.86], [6.76, 9.16, 7.6], [1.63, 4.89, 1.85], [2.0, 4.3, 9.92], [2.67, 9.8, 8.85], [3.92, 2.1, 10.52], [7.79, 1.56, 6.9], [5.34, 1.64, 3.7], [0.8, 8.47, 10.08], [7.53, 6.42, 2.31], [9.42, 6.85, 6.65], [0.27, 3.36, 6.93], [1.11, 1.75, 8.79], [3.58, 1.01, 8.04], [3.2, 3.54, 7.77], [1.67, 1.48, 0.67], [2.5, 7.62, 1.31], [5.96, 8.35, 4.79], [2.15, 5.59, 7.15], [4.54, 6.04, 7.34], [10.77, 5.53, 8.37], [3.41, 2.34, 2.36], [5.56, 3.98, 8.63], [6.22, 4.2, 3.02], [6.65, 3.74, 0.34], [1.55, 0.18, 6.28], [7.79, 2.89, 4.63], [8.02, 10.09, 2.44], [0.24, 9.64, 4.7], [10.17, 10.83, 0.15], [10.64, 6.48, 2.63]], "Ta": [[6.3, 1.4, 5.29], [10.03, 9.16, 10.07], [3.17, 6.73, 6.06], [6.75, 8.22, 9.81], [3.64, 5.02, 8.87], [9.25, 6.57, 1.46], [7.83, 4.62, 3.82], [10.79, 1.38, 1.37]], "Zr": [[7.69, 0.13, 0.7], [6.18, 4.83, 6.84], [6.68, 8.43, 2.84], [1.16, 0.73, 4.26], [9.22, 10.18, 4.11], [0.33, 9.46, 6.64], [2.2, 2.1, 6.97], [0.23, 5.77, 6.34], [0.24, 4.53, 3.22], [4.58, 10.08, 7.88], [2.88, 8.38, 10.4], [8.63, 3.37, 0.24], [8.78, 5.76, 8.56], [9.31, 2.79, 6.12], [5.72, 5.4, 1.25], [7.68, 7.86, 6.05], [2.83, 3.6, 0.83], [0.27, 3.62, 9.14], [4.18, 0.49, 1.91], [4.19, 9.48, 4.63], [5.87, 2.24, 9.82], [8.03, 10.71, 7.9], [4.18, 3.42, 4.0], [2.55, 0.71, 9.83], [2.97, 6.49, 2.77]]}}, "density": {"method": "The volume that VASP's r²SCAN+rVV10 gave after the learned potential's quench.", "known_error": "It was 4% from the measured density (root mean square) in 45 oxide glasses and dense films.", "g_per_cm3": 6.21}, "thermal_conductivity": {"method": "Calculated by the harmonic theory of Allen and Feldman, in r²SCAN+rVV10 without spin, by our plane-wave PAW DFT code. That relaxed the cell's atoms again at its volume, to 0.003 eV/Å, and found its force constants by perturbation theory, at 500 eV and Γ. They were interpolated to 4×4×4 wavevectors, with the long-ranged forces of the Born charges. A mode's diffusivity sums its couplings to the others by the heat flux, and we gave that sum's delta function a Gaussian's standard deviation of 1.1 meV, which is four spacings of the lower half of the modes. The modes have Bose–Einstein statistics, and the structure is frozen at every temperature. Anharmonicity, the long free paths of sound waves, any electrons' heat and a film's interfaces are left out.", "known_error": "It usually reads low, and it failed its check on films. For about 55 bulk oxide glasses at room temperature, it gave a median 0.8 of the measured value, and 0.65 to 1.1 for eight in ten. About a quarter of those were measured as diffusivities, which we multiplied by our own heat capacities. For 19 oxide and nitride films the median was 0.8 too, but that range was 0.5 to 1.6, and it predicted the changes between one laboratory's films no better than assuming none. In–Zn and In–Ga–Zn oxides read 0.45 to 0.75, and no oxide of Hf or Zr could be checked. Other temperatures are nearly unchecked, and the cold values can be much lower still, as Si₃N₄'s was at 100 K.", "at_300_k_w_per_m_k": 0.958, "along_x_y_and_z_at_300_k_w_per_m_k": [0.924, 0.958, 0.992], "by_temperature_w_per_m_k": {"100 K": 0.448, "150 K": 0.643, "200 K": 0.785, "250 K": 0.886, "300 K": 0.958, "400 K": 1.05, "500 K": 1.1, "600 K": 1.13}}, "dielectric_response": {"method": "Perturbation theory in r²SCAN+rVV10 by our DFT code, on a shifted 2×2×2 mesh, with the ions' part from the harmonic modes at Γ. One soft mode can dominate that part in a cell.", "known_error": "These weren't themselves checked against measurements. In 356 oxide cells both constants were a median 2% above those of a method in VASP, whose static constant erred by about 25% against measured oxides. That one was 1.6 to 1.8 times too high for five of nine films with much La or Zr, and only 0.4 to 0.6 of the four highest measured constants, those of Nb₂O₅, SrTa₂O₆, LaLuO₃ and a bismuth borate.", "electronic_dielectric_constant": 4.69, "static_dielectric_constant": 22.3, "mean_born_charges_e": {"O": -2.58, "Ta": 6.03, "Zr": 5.29}}, "run_times": ["r²SCAN+rVV10 relaxation, perturbation theory with a field and Allen–Feldman sums in our DFT code (103 atoms): 606 s on 16 vCPUs (AMD EPYC)."]}